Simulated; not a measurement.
{"formula": "FeTeSe", "space_group": "Pmn2_1", "property": "magnetic ground state among collinear orders", "method": {"name": "r²SCAN", "program": "dft", "known_error": "On metals of V to Ni other than oxides and halides in our tests, it told rightly whether a magnet has a net moment or is an antiferromagnet in 82 of 96, made strong magnets' net moments 14% too large on average, and gave moments to 13 of 22 that have no magnetic order. Its competing phases and elements may have used any of our builds. Put on one zero, their energies agreed within 0.13 meV per atom in nine of ten, but about one magnetic run in fifty ended in another state."}, "notes": ["The moments are spins alone, and a site's is that within a sphere whose radius is about 0.4 of its atom's shortest bond.", "The values with spin–orbit coupling rest on a further run, with no atom moved and the spins started along c. All the others leave it out.", "Plain r²SCAN's moments in the antiferromagnetic metals that we tested were about right where the measured ones are large, but 1 to 2 μB too high where those are about 2 μB or less. Plain r²SCAN also gives moments, small or large, to many metals that have no magnetic order.", "Without a U, r²SCAN can turn an insulating sulfide or selenide with moments into a metal, as r²SCAN did GaV₄S₈ in our tests, though most such metals had no gap in HSE06 either."], "caution": "Some of these results are doubtful; see the notes after them.", "structure": {"cell": {"a": 3.88, "b": 5.385, "c": 6.412}, "sites": [["Fe", "2a", 0, 0.231, 0], ["Te", "2a", 0, 0.443, 0.3723], ["Se", "2a", 0, 0.0537, 0.6267]], "relaxed_in": "r²SCAN", "starting_structure": "a calculated one from the Open Quantum Materials Database"}, "values": {"magnetic_order": "antiferromagnetic", "kind_of_order_is_decided_in_this_method": true, "net_moment_μB_per_formula_unit": 0.0, "site_moments_μB": {"Fe": [3.17, -3.17]}, "with_spin_orbit": {"sizes_of_spin_moments_μB": {"Fe": 3.17}}, "without_it_on_the_same_k_points": {"sizes_of_spin_moments_μB": {"Fe": 3.17}}, "list_of_orders": [{"order": "the ground state's order (spins opposed in none of the Fe–Fe pairs at 3.88 Å, all at 4.50 Å, all at 4.74 Å and none at 5.39 Å)", "energy_meV_per_magnetic_atom": -158}, {"order": "spins opposed in all of the Fe–Fe pairs at 3.88 Å, half at 4.50 Å, half at 4.74 Å and all at 5.39 Å", "energy_meV_per_magnetic_atom": -72}, {"order": "spins opposed in none of the Fe–Fe pairs at 3.88 Å, none at 4.50 Å, all at 4.74 Å and all at 5.39 Å", "energy_meV_per_magnetic_atom": -37}, {"order": "spins opposed in all of the Fe–Fe pairs at 3.88 Å, half at 4.50 Å, half at 4.74 Å and none at 5.39 Å", "energy_meV_per_magnetic_atom": -36}, {"order": "parallel spins", "energy_meV_per_magnetic_atom": 0}]}, "ground_state": {"method": "r²SCAN", "program": "dft", "energy_above_hull_meV_per_atom": 114}, "notes_on_the_results": {"notes": ["By their coarse meshes of k-points, the list's energies can be several meV off.", "Spins are parallel out to 3.88 Å, and opposed in all of the Fe–Fe pairs at 4.50 Å and in all at 4.74 Å. The spins form alternating (001) layers, 3.2 Å apart.", "This is the lowest state found from 14 collinear starts. The list's distances and energies, per Fe, are from rougher runs with fewer k-points, on one structure close to the final one. With the two compared states relaxed and with the full k-points, this state lies 10.8 meV per Fe below the state without moments. The list leaves out further states, from −9.9 up."]}}